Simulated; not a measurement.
{"formula": "LaFeSi2", "space_group": "Pnma", "property": "electric field gradients and quadrupole couplings", "method": {"name": "r²SCAN", "program": "dft", "known_error": "In our tests on 74 crystals, none a known magnet or with a U, 83 quadrupole couplings lay typically 10% from the measured ones, but small ones can be far off, and in four salts with nearly degenerate d orbitals Fe's Mössbauer splittings were mostly 1.6 to 3 times too large."}, "notes": ["The gradients are for atoms at rest. Vzz is the tensor's principal value of largest size. A coupling is the size of eQVzz/h, for the isotope's tabulated quadrupole moment Q (Stone, IAEA, INDC(NDS)-0833, 2021). A site's number counts its element's sites in the structure's order.", "The gradients are those of the magnetic state, whose order, uneven filling of the orbitals or slight distortion can give a site a gradient or an asymmetry that the structure's symmetry forbids. Where it makes a site's atoms differ, the largest is given. An NQR line leaves out the hyperfine field of that order, which would split it.", "The remaining notes are on the crystal's structure and ground state.", "r²SCAN puts the magnetic metals Cr, Fe and Co too low in energy beside many of their compounds, so one that has been made can seem unstable, most of all where that element is among its competing phases.", "r²SCAN can give a metal moments that are too large, or that the real one lacks, and can choose the wrong order."], "caution": "Some of these results are doubtful; see the notes after them.", "structure": {"cell": {"a": 7.261, "b": 3.95, "c": 10.43}, "sites": [["La", "4c", 0.1444, 0.25, 0.1268], ["Fe", "4c", 0.5018, 0.25, 0.8879], ["Si", "4c", 0.1871, 0.25, 0.4265], ["Si", "4c", 0.177, 0.25, 0.8182]], "relaxed_in": "r²SCAN", "starting_structure": "a calculated one from the Alexandria database"}, "values": {"sites": {"La": {"Vzz_1e21_V_per_m2": -2.82, "asymmetry": 0.57, "Vzz_axis": "along b", "isotope": "139La", "quadrupole_coupling_size_MHz": 14.0, "highest_NQR_line_MHz": 2.91}, "Fe": {"Vzz_1e21_V_per_m2": -5.07, "asymmetry": 0.01}, "Si1": {"Vzz_1e21_V_per_m2": -1.99, "asymmetry": 0.67}, "Si2": {"Vzz_1e21_V_per_m2": 3.01, "asymmetry": 0.63}}}, "ground_state": {"method": "r²SCAN", "program": "dft", "energy_above_hull_meV_per_atom": 35, "magnetic_order": "antiferromagnetic"}, "notes_on_the_results": {"notes": ["At Fe, Si1 and Si2, a coarser mesh of k-points may change the gradient by up to a quarter, or by 0.04 × 10²¹ V/m² where it is small.", "The remaining notes are on the crystal's structure and ground state.", "Another structure of this formula, one from the Materials Project in space group Cmcm, lies 31 meV per atom below the crystal."]}, "run_times": {"this_property": ["r²SCAN single point with electric field gradients, 2 runs (16 atoms, spin-polarised): 67 s (320 k-points) and 2.1 min (630 k-points) on 16 vCPUs (Intel Xeon)."]}}